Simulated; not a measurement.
{"material": "In(101) on NbB(010) (CrB structure)", "family": "metal films on borides", "design": {"metal": "In(101)", "substrate": "NbB(010)"}, "interface": "In(101) on NbB(010) (CrB structure)", "metal_structure": "body-centred tetragonal", "model": "A clean film on a clean face, at 0 K. It is strained to a common cell with at least six of its atoms to a layer, and never to a smaller one or a multiple of that, even where the two lattices match, so it usually meets the face at many different sites. The work of adhesion is the work to part them, or twice the metal's surface energy if that is less. The contact angle follows from it by the Young–Dupré equation.", "method": "r²SCAN+rVV10 with PAW at 450 eV, in the DFT code. The learned potential PET-MAD searched for the face's reconstruction and the film's placing, and DFT relaxed the lowest that it found, with the ceramic's lower half held and the film's outer layers rigid. There is no dipole correction. Each material's crystal and surface energy, and an insulator's band edges, were calculated once beforehand, and aren't among this design's timed runs.", "check_against_measurements": {"summary": "The work of adhesion was compared with published wetting, mostly read at second hand (Samsonov 1973, Passerone 2006 and 2007, and others). Nearly all is of liquid drops, whose works were divided by 0.78, the median ratio of the liquids' measured tensions to the calculated surface energies. On 18 pairs, changes were 1.21 J/m² off, against 1.36 for predicting none. All 18 were calculated to wet fully, though 13 were measured at over 90°, perhaps on oxidised faces. Each value is then twice the metal's surface energy, whatever the substrate. With one disputed pair, Cu on TiB₂, the method is no better than predicting no change. The height is unchecked. Those pairs are all on TiB₂, ZrB₂ and HfB₂, so the other borides are unchecked, as are films of Sb, Bi and compounds.", "properties": {"work of adhesion": {"bar": "missed, with an error in a change of 1.21 J/m² where at most 0.45 was allowed, and 55% of signs right where 80% were needed", "least_change_taken_as_resolved": "1.3 J/m²"}}}, "caution": "Some of these results are doubtful; see the notes after them.", "work_of_adhesion_J_per_m2": 1.03, "work_to_part_J_per_m2": 3.06, "work_to_part_before_sides_relax_J_per_m2": 3.34, "work_to_part_by_PET_MAD_J_per_m2": 2.56, "contact_angle_degrees": 0, "metal_surface_energy_J_per_m2": 0.52, "ceramic_surface_energy_mean_of_both_faces_J_per_m2": 3.72, "first_layer_above_highest_ceramic_atom_angstrom": 2.09, "first_layer_to_nearest_ceramic_atom": {"In–Nb": {"least_angstrom": 2.89, "mean_angstrom": 2.96}, "In–B": {"least_angstrom": 2.79, "mean_angstrom": 3.02}}, "in_the_top_angstrom_of_a_cell_of_the_bare_face": "1 Nb and 1 B", "area_angstrom2": 114.6, "film_principal_strains": [0.0096, -0.0044], "angle_as_laid_between_film_shortest_in_plane_bond_and_face_shortest_repeat_degrees": 42.8, "k_mesh": [3, 2, 1], "crystals": ["NbB is indexed in Cmcm, with a = 3.293 Å, b = 8.729 Å, c = 3.163 Å, as DFT relaxed it. It started from the Crystallography Open Database's entry 1511254, which PET-MAD relaxed first."], "structure_relaxed_by_PET_MAD": {"cell_angstrom": [[3.293, -9.489, 0.0], [9.879, 6.326, 0.0], [0.0, 0.0, 28.217]], "elements": ["Nb", "Nb", "Nb", "Nb", "Nb", "Nb", "Nb", "Nb", "Nb", "Nb", "Nb", "B", "B", "B", "B", "B", "B", "B", "B", "B", "B", "B", "B", "B", "B", "B", "B", "B", "B", "B", "B", "B", "B", "Nb", "Nb", "Nb", "Nb", "Nb", "Nb", "Nb", "Nb", "Nb", "Nb", "Nb", "Nb", "Nb", "Nb", "Nb", "Nb", "Nb", "Nb", "Nb", "Nb", "Nb", "Nb", "B", "B", "B", "B", "B", "B", "B", "B", "B", "B", "B", "B", "B", "B", "B", "B", "B", "B", "B", "B", "B", "B", "Nb", "Nb", "Nb", "Nb", "Nb", "Nb", "Nb", "Nb", "Nb", "Nb", "Nb", "In", "In", "In", "In", "In", "In", "In", "In", "In", "In", "In", "In", "In", "In", "In", "In", "In", "In", "In", "In", "In", "In", "In", "In", "In", "In", "In", "In", "In", "In", "In", "In", "In", "In", "In", "In", "In", "In", "In", "In", "In", "In", "In", "In", "In", "In", "In", "In"], "positions_angstrom": [[6.586, -3.955, 5.5], [3.293, -3.955, 5.5], [9.879, -0.792, 5.5], [6.586, -0.792, 5.5], [3.293, -0.792, 5.5], [9.879, 2.371, 5.5], [6.586, 2.371, 5.5], [6.586, -7.118, 5.5], [3.293, -7.118, 5.5], [9.879, 5.534, 5.5], [9.879, -3.955, 5.5], [4.94, -5.536, 6.255], [11.526, 0.79, 6.255], [8.233, -2.373, 6.255], [4.94, -2.373, 6.255], [1.646, -2.373, 6.255], [8.233, 0.79, 6.255], [4.94, 0.79, 6.255], [1.646, 0.79, 6.255], [11.526, -2.373, 6.255], [8.233, 3.953, 6.255], [8.233, -5.536, 6.255], [4.94, -3.954, 7.205], [1.647, -3.954, 7.205], [8.233, -0.791, 7.205], [4.94, -0.791, 7.205], [1.647, -0.791, 7.205], [8.233, 2.372, 7.205], [4.94, 2.372, 7.205], [4.94, -7.117, 7.205], [11.526, -0.791, 7.205], [11.526, -3.954, 7.205], [8.233, -3.954, 7.205], [6.586, -5.535, 7.985], [3.293, -5.535, 7.985], [9.879, -2.372, 7.985], [6.586, -2.372, 7.985], [3.293, -2.372, 7.985], [9.879, 0.791, 7.985], [6.586, 0.791, 7.985], [3.293, 0.791, 7.985], [3.293, -8.698, 7.985], [9.879, 3.954, 7.985], [6.586, 3.954, 7.985], [4.944, -3.959, 9.842], [1.654, -3.953, 9.826], [8.229, -0.789, 9.825], [4.936, -0.784, 9.839], [1.652, -0.786, 9.833], [8.229, 2.373, 9.825], [4.938, 2.375, 9.84], [4.941, -7.115, 9.841], [11.533, -0.789, 9.826], [11.528, -3.953, 9.821], [8.228, -3.956, 9.833], [6.586, -5.535, 10.629], [3.301, -5.538, 10.621], [9.879, -2.373, 10.588], [6.588, -2.372, 10.609], [3.291, -2.371, 10.607], [9.882, 0.791, 10.581], [6.581, 0.794, 10.616], [3.291, 0.793, 10.624], [3.295, -8.698, 10.602], [9.886, 3.955, 10.59], [6.588, 3.955, 10.6], [6.59, -3.96, 11.563], [3.302, -3.962, 11.545], [9.888, -0.794, 11.522], [6.582, -0.783, 11.547], [3.289, -0.783, 11.556], [9.877, 2.373, 11.52], [6.59, 2.375, 11.547], [6.586, -7.116, 11.569], [3.292, -7.12, 11.552], [9.884, 5.533, 11.529], [9.882, -3.955, 11.528], [4.94, -5.579, 12.419], [11.506, 0.81, 12.362], [8.246, -2.359, 12.369], [4.938, -2.364, 12.355], [1.646, -2.39, 12.38], [8.257, 0.77, 12.355], [4.94, 0.824, 12.405], [1.631, 0.791, 12.402], [11.524, -2.386, 12.352], [8.244, 3.96, 12.351], [8.255, -5.535, 12.4], [13.242, -7.127, 14.498], [10.151, -7.173, 14.39], [16.551, -4.087, 14.417], [13.124, -4.012, 14.473], [9.941, -3.904, 14.463], [19.749, -3.903, 14.473], [15.374, -1.586, 15.179], [12.813, -0.737, 14.451], [13.063, -10.295, 14.476], [17.526, 0.122, 15.224], [13.188, 2.34, 14.502], [19.68, -6.927, 14.388], [12.33, -7.723, 17.294], [19.088, -0.847, 17.485], [14.369, -5.329, 17.237], [11.08, -4.565, 17.25], [17.832, 2.534, 17.302], [16.752, -3.269, 17.425], [13.202, -2.248, 17.329], [10.081, -1.309, 17.363], [19.99, -3.924, 17.39], [15.521, 0.138, 17.615], [15.62, -8.51, 17.271], [17.826, -6.318, 17.22], [13.639, -9.067, 20.018], [20.225, -1.951, 20.018], [15.835, -6.695, 20.018], [12.542, -5.904, 20.018], [19.128, 1.212, 20.018], [18.03, -4.323, 20.018], [14.737, -3.532, 20.018], [11.444, -2.741, 20.018], [21.323, -5.114, 20.018], [16.932, -1.16, 20.018], [13.639, -0.369, 20.018], [15.835, 2.003, 20.018], [13.863, -7.094, 22.717], [10.57, -6.303, 22.717], [16.058, -4.722, 22.717], [12.765, -3.931, 22.717], [9.472, -3.14, 22.717], [18.254, -2.35, 22.717], [14.961, -1.559, 22.717], [11.668, -0.768, 22.717], [11.668, -9.466, 22.717], [17.156, 0.813, 22.717], [17.156, -7.885, 22.717], [19.351, -5.513, 22.717]]}, "structure_relaxed_by_DFT": {"cell_angstrom": [[3.293, -9.489, 0.0], [9.879, 6.326, 0.0], [0.0, 0.0, 28.217]], "elements": ["Nb", "Nb", "Nb", "Nb", "Nb", "Nb", "Nb", "Nb", "Nb", "Nb", "Nb", "B", "B", "B", "B", "B", "B", "B", "B", "B", "B", "B", "B", "B", "B", "B", "B", "B", "B", "B", "B", "B", "B", "Nb", "Nb", "Nb", "Nb", "Nb", "Nb", "Nb", "Nb", "Nb", "Nb", "Nb", "Nb", "Nb", "Nb", "Nb", "Nb", "Nb", "Nb", "Nb", "Nb", "Nb", "Nb", "B", "B", "B", "B", "B", "B", "B", "B", "B", "B", "B", "B", "B", "B", "B", "B", "B", "B", "B", "B", "B", "B", "Nb", "Nb", "Nb", "Nb", "Nb", "Nb", "Nb", "Nb", "Nb", "Nb", "Nb", "In", "In", "In", "In", "In", "In", "In", "In", "In", "In", "In", "In", "In", "In", "In", "In", "In", "In", "In", "In", "In", "In", "In", "In", "In", "In", "In", "In", "In", "In", "In", "In", "In", "In", "In", "In", "In", "In", "In", "In", "In", "In", "In", "In", "In", "In", "In", "In"], "positions_angstrom": [[6.586, -3.955, 5.5], [3.293, -3.955, 5.5], [9.879, -0.792, 5.5], [6.586, -0.792, 5.5], [3.293, -0.792, 5.5], [9.879, 2.371, 5.5], [6.586, 2.371, 5.5], [6.586, -7.118, 5.5], [3.293, -7.118, 5.5], [9.879, 5.534, 5.5], [9.879, -3.955, 5.5], [4.94, -5.536, 6.255], [11.526, 0.79, 6.255], [8.233, -2.373, 6.255], [4.94, -2.373, 6.255], [1.646, -2.373, 6.255], [8.233, 0.79, 6.255], [4.94, 0.79, 6.255], [1.646, 0.79, 6.255], [11.526, -2.373, 6.255], [8.233, 3.953, 6.255], [8.233, -5.536, 6.255], [4.94, -3.954, 7.205], [1.647, -3.954, 7.205], [8.233, -0.791, 7.205], [4.94, -0.791, 7.205], [1.647, -0.791, 7.205], [8.233, 2.372, 7.205], [4.94, 2.372, 7.205], [4.94, -7.117, 7.205], [11.526, -0.791, 7.205], [11.526, -3.954, 7.205], [8.233, -3.954, 7.205], [6.586, -5.535, 7.985], [3.293, -5.535, 7.985], [9.879, -2.372, 7.985], [6.586, -2.372, 7.985], [3.293, -2.372, 7.985], [9.879, 0.791, 7.985], [6.586, 0.791, 7.985], [3.293, 0.791, 7.985], [3.293, -8.698, 7.985], [9.879, 3.954, 7.985], [6.586, 3.954, 7.985], [4.941, -3.963, 9.872], [1.653, -3.957, 9.859], [8.228, -0.794, 9.859], [4.935, -0.786, 9.87], [1.65, -0.792, 9.865], [8.228, 2.369, 9.852], [4.932, 2.376, 9.872], [4.942, -7.119, 9.876], [11.533, -0.791, 9.857], [11.527, -3.956, 9.852], [8.227, -3.957, 9.865], [6.585, -5.539, 10.655], [3.3, -5.541, 10.651], [9.885, -2.376, 10.61], [6.584, -2.372, 10.625], [3.291, -2.376, 10.627], [9.881, 0.788, 10.598], [6.577, 0.793, 10.637], [3.284, 0.792, 10.649], [3.297, -8.702, 10.629], [9.881, 3.95, 10.613], [6.584, 3.953, 10.625], [6.586, -3.958, 11.564], [3.295, -3.961, 11.56], [9.885, -0.793, 11.532], [6.582, -0.789, 11.554], [3.286, -0.792, 11.561], [9.877, 2.367, 11.532], [6.59, 2.375, 11.55], [6.582, -7.118, 11.597], [3.289, -7.123, 11.562], [9.879, 5.529, 11.545], [9.883, -3.959, 11.542], [4.944, -5.568, 12.437], [11.496, 0.799, 12.388], [8.245, -2.372, 12.378], [4.935, -2.375, 12.374], [1.64, -2.392, 12.394], [8.256, 0.782, 12.371], [4.93, 0.823, 12.406], [1.629, 0.783, 12.428], [11.517, -2.385, 12.376], [8.247, 3.952, 12.369], [8.245, -5.528, 12.427], [13.216, -7.139, 14.418], [10.111, -7.146, 14.359], [16.526, -4.081, 14.346], [13.135, -4.003, 14.39], [9.934, -3.929, 14.39], [19.752, -3.89, 14.388], [15.371, -1.65, 15.238], [12.869, -0.759, 14.394], [13.08, -10.294, 14.409], [17.473, 0.115, 15.217], [13.177, 2.332, 14.439], [19.704, -6.922, 14.368], [12.341, -7.594, 17.261], [19.114, -0.784, 17.43], [14.204, -5.084, 17.227], [10.955, -4.396, 17.232], [17.679, 2.575, 17.276], [16.779, -3.255, 17.39], [13.1, -2.024, 17.305], [9.961, -1.223, 17.296], [19.935, -3.837, 17.294], [15.51, 0.148, 17.557], [15.554, -8.41, 17.289], [17.738, -6.296, 17.214], [13.68, -9.08, 19.909], [20.266, -1.964, 19.909], [15.875, -6.708, 19.909], [12.582, -5.917, 19.909], [19.168, 1.199, 19.909], [18.07, -4.336, 19.909], [14.777, -3.545, 19.909], [11.484, -2.754, 19.909], [21.363, -5.127, 19.909], [16.973, -1.173, 19.909], [13.68, -0.382, 19.909], [15.875, 1.99, 19.909], [13.903, -7.107, 22.608], [10.61, -6.316, 22.608], [16.099, -4.735, 22.608], [12.806, -3.944, 22.608], [9.513, -3.154, 22.608], [18.294, -2.363, 22.608], [15.001, -1.572, 22.608], [11.708, -0.781, 22.608], [11.708, -9.48, 22.608], [17.196, 0.8, 22.608], [17.196, -7.898, 22.608], [19.392, -5.526, 22.608]]}, "work_of_adhesion_is_capped": "The calculated work to part is larger than the metal's own work of cohesion, so the work of adhesion is the latter. The work to part is the interface's, and a margin of under about 0.1 J/m² doesn't settle which would break first.", "notes_on_the_results": {"warnings": ["The first layer's atoms have moved sideways against one another by 1.0 Å in rms, so that layer has turned or rearranged under the rest of the film, and the results are for that structure. In PET-MAD this placing takes 2.56 J/m² to part, against a median of 2.69 for all 16."]}, "run_times": ["search of a film's placings with PET-MAD (136 atoms): 142 s on 16 vCPUs (Intel Xeon).", "r²SCAN+rVV10 relaxation of a slab, 5 runs (48 to 136 atoms): 44 to 468 s each on 16 vCPUs (AMD EPYC, Intel Xeon)."]}